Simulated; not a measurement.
{"formula": "MgMnGeO4", "space_group": "Pnma", "property": "infrared spectrum", "method": {"name": "r²SCAN+U (U = 1.7 eV on Mn), from the harmonic vibrations at Γ and the Born charges, with those charges from Berry phases, and with the electronic permittivity in HSE06", "program": "dft", "known_error": "In our tests of r²SCAN on 200 measured infrared and Raman lines of 41 crystals, half of the frequencies were within 1.6% and nine in ten within 7%, soft ones worst, but no intensity was compared with a measurement; none of those tests was on a magnet."}, "notes": ["In our tests HSE06's electronic permittivity was 5% below the measured one in MnO, and 7 to 25% below PBEsol+U's in four oxides.", "By symmetry, the optical modes are 11Ag + 7B1g + 11B2g + 7B3g, seen in Raman spectra alone; 13B1u + 9B2u + 13B3u, seen in infrared spectra alone; and 10Au, seen in neither.", "Only a few kinds of bond are examined in naming a mode's motion, so it may also stretch others.", "The lines are at their harmonic, transverse frequencies. Stability away from Γ wasn't calculated. Intensities are areas, averaged over directions and for a mole of the formula as it's written. A relative one has the largest as 100, and is null where symmetry forbids the line. Brackets give the direction of the field that is absorbed. Only the main shares of the kinetic energy are given.", "The remaining notes are on the crystal's structure and ground state.", "In our tests on oxides of divalent Mn or Ni, the gap in r²SCAN with a U was mostly too narrow, by up to 1.8 eV.", "r²SCAN+U can choose the wrong magnetic order, or give one to a crystal that really has none."], "caution": "Some of these results are doubtful; see the notes after them.", "structure": {"cell": {"a": 10.64, "b": 6.178, "c": 4.954}, "sites": [["Mg", "4a", 0, 0, 0], ["Mn", "4c", 0.2223, 0.25, 0.5103], ["Ge", "4c", 0.4102, 0.25, 0.0692], ["O", "4c", 0.058, 0.25, 0.2585], ["O", "4c", 0.4145, 0.25, 0.7194], ["O", "8d", 0.158, 0.5249, 0.7335]], "relaxed_in": "r²SCAN+U (U = 1.7 eV on Mn)", "starting_structure": "a calculated one from the Materials Project"}, "values": {"infrared_active_lines": 35, "strongest_line_cm-1": 688, "its_intensity_km_per_mol": 489, "total_intensity_km_per_mol": 3833, "highest_polar_longitudinal_frequency_cm-1": 845, "lines": [{"frequency_cm-1": 59, "symmetry": "Au", "relative_intensity": null, "raman_active": false, "kinetic_energy": "Ge 41%, O 27%, Mn 18%", "motion": "shifts GeO₄ groups"}, {"frequency_cm-1": 100, "symmetry": "B3u (∥ a)", "relative_intensity": 0, "raman_active": false, "kinetic_energy": "Ge 47%, O 32%, Mg 19%", "motion": "shifts GeO₄ groups"}, {"frequency_cm-1": 113, "symmetry": "B3g", "relative_intensity": null, "raman_active": true, "kinetic_energy": "Mn 62%, Ge 23%, O 16%"}, {"frequency_cm-1": 119, "symmetry": "B1g", "relative_intensity": null, "raman_active": true, "kinetic_energy": "Mn 41%, Ge 37%, O 22%"}, {"frequency_cm-1": 120, "symmetry": "Ag", "relative_intensity": null, "raman_active": true, "kinetic_energy": "Mn 59%, Ge 23%, O 18%"}, {"frequency_cm-1": 133, "symmetry": "B2g", "relative_intensity": null, "raman_active": true, "kinetic_energy": "Mn 45%, Ge 41%"}, {"frequency_cm-1": 135, "symmetry": "Ag", "relative_intensity": null, "raman_active": true, "kinetic_energy": "Ge 44%, Mn 39%, O 17%"}, {"frequency_cm-1": 146, "symmetry": "B1u (∥ c)", "relative_intensity": 0, "raman_active": false, "kinetic_energy": "Ge 56%, O 22%, Mn 17%", "motion": "shifts GeO₄ groups"}, {"frequency_cm-1": 164, "symmetry": "B3u (∥ a)", "relative_intensity": 0, "raman_active": false, "kinetic_energy": "Mn 88%"}, {"frequency_cm-1": 164, "symmetry": "Au", "relative_intensity": null, "raman_active": false, "kinetic_energy": "Mg 48%, O 25%"}, {"frequency_cm-1": 172, "symmetry": "B2u (∥ b)", "relative_intensity": 6, "raman_active": false, "kinetic_energy": "Mg 45%, Mn 34%, O 21%"}, {"frequency_cm-1": 175, "symmetry": "B2g", "relative_intensity": null, "raman_active": true, "kinetic_energy": "Ge 40%, Mn 38%, O 23%", "motion": "shifts GeO₄ groups"}, {"frequency_cm-1": 184, "symmetry": "B1u (∥ c)", "relative_intensity": 1, "raman_active": false, "kinetic_energy": "Mn 87%"}, {"frequency_cm-1": 189, "symmetry": "B2u (∥ b)", "relative_intensity": 9, "raman_active": false, "kinetic_energy": "Mn 36%, Mg 25%, Ge 23%"}, {"frequency_cm-1": 189, "symmetry": "Au", "relative_intensity": null, "raman_active": false, "kinetic_energy": "Mn 45%, Mg 30%, O 25%"}, {"frequency_cm-1": 190, "symmetry": "B1u (∥ c)", "relative_intensity": 6, "raman_active": false, "kinetic_energy": "Mn 55%, Ge 20%"}, {"frequency_cm-1": 199, "symmetry": "B3g", "relative_intensity": null, "raman_active": true, "kinetic_energy": "O 93%", "motion": "turns GeO₄ groups"}, {"frequency_cm-1": 208, "symmetry": "Ag", "relative_intensity": null, "raman_active": true, "kinetic_energy": "Mn 62%, Ge 23%, O 16%"}, {"frequency_cm-1": 214, "symmetry": "B3g", "relative_intensity": null, "raman_active": true, "kinetic_energy": "Ge 45%, Mn 35%, O 20%"}, {"frequency_cm-1": 218, "symmetry": "B1g", "relative_intensity": null, "raman_active": true, "kinetic_energy": "O 56%, Ge 31%"}, {"frequency_cm-1": 219, "symmetry": "Ag", "relative_intensity": null, "raman_active": true, "kinetic_energy": "Ge 43%, Mn 33%, O 24%", "motion": "shifts GeO₄ groups"}, {"frequency_cm-1": 220, "symmetry": "B2g", "relative_intensity": null, "raman_active": true, "kinetic_energy": "Ge 49%, O 31%, Mn 20%", "motion": "shifts GeO₄ groups"}, {"frequency_cm-1": 226, "symmetry": "B3u (∥ a)", "relative_intensity": 35, "raman_active": false, "kinetic_energy": "Mn 39%, Ge 28%, Mg 22%"}, {"frequency_cm-1": 234, "symmetry": "B1u (∥ c)", "relative_intensity": 0, "raman_active": false, "kinetic_energy": "Mg 63%, Ge 17%"}, {"frequency_cm-1": 237, "symmetry": "B2g", "relative_intensity": null, "raman_active": true, "kinetic_energy": "Mn 79%"}, {"frequency_cm-1": 239, "symmetry": "B1g", "relative_intensity": null, "raman_active": true, "kinetic_energy": "O 58%, Mn 38%"}, {"frequency_cm-1": 243, "symmetry": "Au", "relative_intensity": null, "raman_active": false, "kinetic_energy": "O 56%, Mg 33%"}, {"frequency_cm-1": 254, "symmetry": "B2u (∥ b)", "relative_intensity": 3, "raman_active": false, "kinetic_energy": "Mg 53%, O 38%"}, {"frequency_cm-1": 256, "symmetry": "B3u (∥ a)", "relative_intensity": 32, "raman_active": false, "kinetic_energy": "Mg 38%, Mn 32%, O 24%", "motion": "stretches Mn–O"}, {"frequency_cm-1": 268, "symmetry": "B2u (∥ b)", "relative_intensity": 4, "raman_active": false, "kinetic_energy": "O 53%, Mg 47%", "motion": "stretches Mg–O"}, {"frequency_cm-1": 279, "symmetry": "Ag", "relative_intensity": null, "raman_active": true, "kinetic_energy": "O 95%", "motion": "turns GeO₄ groups"}, {"frequency_cm-1": 291, "symmetry": "Au", "relative_intensity": null, "raman_active": false, "kinetic_energy": "Mg 60%, O 31%", "motion": "stretches Mg–O"}, {"frequency_cm-1": 295, "symmetry": "B2g", "relative_intensity": null, "raman_active": true, "kinetic_energy": "O 95%"}, {"frequency_cm-1": 317, "symmetry": "B1g", "relative_intensity": null, "raman_active": true, "kinetic_energy": "O 96%", "motion": "turns GeO₄ groups"}, {"frequency_cm-1": 322, "symmetry": "B3g", "relative_intensity": null, "raman_active": true, "kinetic_energy": "O 100%", "motion": "turns GeO₄ groups"}, {"frequency_cm-1": 341, "symmetry": "Au", "relative_intensity": null, "raman_active": false, "kinetic_energy": "O 85%", "motion": "turns GeO₄ groups"}, {"frequency_cm-1": 341, "symmetry": "B1u (∥ c)", "relative_intensity": 0, "raman_active": false, "kinetic_energy": "O 94%", "motion": "turns GeO₄ groups"}, {"frequency_cm-1": 345, "symmetry": "B3u (∥ a)", "relative_intensity": 16, "raman_active": false, "kinetic_energy": "O 95%", "motion": "turns GeO₄ groups"}, {"frequency_cm-1": 355, "symmetry": "B2u (∥ b)", "relative_intensity": 15, "raman_active": false, "kinetic_energy": "Mg 55%, O 30%"}, {"frequency_cm-1": 359, "symmetry": "Ag", "relative_intensity": null, "raman_active": true, "kinetic_energy": "O 91%", "motion": "bends GeO₄ groups"}, {"frequency_cm-1": 359, "symmetry": "B3u (∥ a)", "relative_intensity": 21, "raman_active": false, "kinetic_energy": "Mg 55%, O 33%", "motion": "stretches Mg–O"}, {"frequency_cm-1": 363, "symmetry": "B1u (∥ c)", "relative_intensity": 80, "raman_active": false, "kinetic_energy": "Mg 74%, O 22%", "motion": "stretches Mg–O"}, {"frequency_cm-1": 367, "symmetry": "B1g", "relative_intensity": null, "raman_active": true, "kinetic_energy": "O 98%", "motion": "bends GeO₄ groups"}, {"frequency_cm-1": 368, "symmetry": "B2u (∥ b)", "relative_intensity": 52, "raman_active": false, "kinetic_energy": "O 76%, Mg 20%", "motion": "turns GeO₄ groups"}, {"frequency_cm-1": 369, "symmetry": "Au", "relative_intensity": null, "raman_active": false, "kinetic_energy": "Mg 59%, O 18%"}, {"frequency_cm-1": 370, "symmetry": "B2g", "relative_intensity": null, "raman_active": true, "kinetic_energy": "O 95%", "motion": "stretches Mn–O and Mg–O"}, {"frequency_cm-1": 384, "symmetry": "B1u (∥ c)", "relative_intensity": 28, "raman_active": false, "kinetic_energy": "O 76%", "motion": "bends GeO₄ groups"}, {"frequency_cm-1": 388, "symmetry": "B3g", "relative_intensity": null, "raman_active": true, "kinetic_energy": "O 97%", "motion": "bends GeO₄ groups"}, {"frequency_cm-1": 392, "symmetry": "B3u (∥ a)", "relative_intensity": 44, "raman_active": false, "kinetic_energy": "Mg 54%, O 36%", "motion": "stretches Mg–O"}, {"frequency_cm-1": 405, "symmetry": "B2u (∥ b)", "relative_intensity": 69, "raman_active": false, "kinetic_energy": "O 64%, Mg 35%", "motion": "stretches Mg–O"}, {"frequency_cm-1": 406, "symmetry": "Au", "relative_intensity": null, "raman_active": false, "kinetic_energy": "O 62%, Mg 36%", "motion": "stretches Mg–O"}, {"frequency_cm-1": 416, "symmetry": "Ag", "relative_intensity": null, "raman_active": true, "kinetic_energy": "O 90%", "motion": "bends GeO₄ groups"}, {"frequency_cm-1": 423, "symmetry": "B3u (∥ a)", "relative_intensity": 8, "raman_active": false, "kinetic_energy": "Mg 59%, O 40%", "motion": "stretches Mg–O"}, {"frequency_cm-1": 433, "symmetry": "Au", "relative_intensity": null, "raman_active": false, "kinetic_energy": "O 89%", "motion": "bends GeO₄ groups"}, {"frequency_cm-1": 435, "symmetry": "B2u (∥ b)", "relative_intensity": 7, "raman_active": false, "kinetic_energy": "O 89%", "motion": "bends GeO₄ groups"}, {"frequency_cm-1": 445, "symmetry": "B1u (∥ c)", "relative_intensity": 12, "raman_active": false, "kinetic_energy": "O 57%, Mg 40%", "motion": "stretches Mg–O"}, {"frequency_cm-1": 456, "symmetry": "B1u (∥ c)", "relative_intensity": 55, "raman_active": false, "kinetic_energy": "O 68%, Mg 16%", "motion": "bends GeO₄ groups"}, {"frequency_cm-1": 460, "symmetry": "B3u (∥ a)", "relative_intensity": 0, "raman_active": false, "kinetic_energy": "O 82%", "motion": "bends GeO₄ groups"}, {"frequency_cm-1": 462, "symmetry": "B2g", "relative_intensity": null, "raman_active": true, "kinetic_energy": "O 88%", "motion": "bends GeO₄ groups"}, {"frequency_cm-1": 469, "symmetry": "B1u (∥ c)", "relative_intensity": 11, "raman_active": false, "kinetic_energy": "Mg 49%, O 39%"}, {"frequency_cm-1": 479, "symmetry": "B3u (∥ a)", "relative_intensity": 2, "raman_active": false, "kinetic_energy": "O 49%, Mg 27%, Ge 20%", "motion": "bends GeO₄ groups"}, {"frequency_cm-1": 484, "symmetry": "Ag", "relative_intensity": null, "raman_active": true, "kinetic_energy": "O 82%, Ge 17%", "motion": "bends GeO₄ groups"}, {"frequency_cm-1": 484, "symmetry": "B3g", "relative_intensity": null, "raman_active": true, "kinetic_energy": "O 92%", "motion": "bends GeO₄ groups"}, {"frequency_cm-1": 490, "symmetry": "B1g", "relative_intensity": null, "raman_active": true, "kinetic_energy": "O 90%", "motion": "bends GeO₄ groups"}, {"frequency_cm-1": 502, "symmetry": "B2g", "relative_intensity": null, "raman_active": true, "kinetic_energy": "O 80%, Ge 17%", "motion": "bends GeO₄ groups"}, {"frequency_cm-1": 652, "symmetry": "Ag", "relative_intensity": null, "raman_active": true, "kinetic_energy": "O 85%, Ge 15%", "motion": "stretches Ge–O antisymmetrically"}, {"frequency_cm-1": 658, "symmetry": "B2g", "relative_intensity": null, "raman_active": true, "kinetic_energy": "O 84%, Ge 16%", "motion": "stretches Ge–O antisymmetrically"}, {"frequency_cm-1": 684, "symmetry": "B3u (∥ a)", "relative_intensity": 81, "raman_active": false, "kinetic_energy": "O 85%", "motion": "stretches Ge–O antisymmetrically"}, {"frequency_cm-1": 688, "symmetry": "B3g", "relative_intensity": null, "raman_active": true, "kinetic_energy": "O 83%, Ge 17%", "motion": "stretches Ge–O antisymmetrically"}, {"frequency_cm-1": 688, "symmetry": "B2u (∥ b)", "relative_intensity": 100, "raman_active": false, "kinetic_energy": "O 83%, Ge 16%", "motion": "stretches Ge–O antisymmetrically"}, {"frequency_cm-1": 703, "symmetry": "Au", "relative_intensity": null, "raman_active": false, "kinetic_energy": "O 82%, Ge 17%", "motion": "stretches Ge–O antisymmetrically"}, {"frequency_cm-1": 703, "symmetry": "B1g", "relative_intensity": null, "raman_active": true, "kinetic_energy": "O 81%, Ge 19%", "motion": "stretches Ge–O antisymmetrically"}, {"frequency_cm-1": 739, "symmetry": "B1u (∥ c)", "relative_intensity": 0, "raman_active": false, "kinetic_energy": "O 96%", "motion": "stretches Ge–O symmetrically"}, {"frequency_cm-1": 745, "symmetry": "Ag", "relative_intensity": null, "raman_active": true, "kinetic_energy": "O 99%", "motion": "stretches Ge–O symmetrically"}, {"frequency_cm-1": 748, "symmetry": "B3u (∥ a)", "relative_intensity": 3, "raman_active": false, "kinetic_energy": "O 97%", "motion": "stretches Ge–O symmetrically"}, {"frequency_cm-1": 752, "symmetry": "B2g", "relative_intensity": null, "raman_active": true, "kinetic_energy": "O 99%", "motion": "stretches Ge–O symmetrically"}, {"frequency_cm-1": 760, "symmetry": "B1u (∥ c)", "relative_intensity": 6, "raman_active": false, "kinetic_energy": "O 82%", "motion": "stretches Ge–O antisymmetrically"}, {"frequency_cm-1": 780, "symmetry": "B1u (∥ c)", "relative_intensity": 74, "raman_active": false, "kinetic_energy": "O 83%, Ge 17%", "motion": "stretches Ge–O antisymmetrically"}, {"frequency_cm-1": 780, "symmetry": "Ag", "relative_intensity": null, "raman_active": true, "kinetic_energy": "O 84%, Ge 16%", "motion": "stretches Ge–O antisymmetrically"}, {"frequency_cm-1": 784, "symmetry": "B3u (∥ a)", "relative_intensity": 1, "raman_active": false, "kinetic_energy": "O 82%, Ge 18%", "motion": "stretches Ge–O antisymmetrically"}, {"frequency_cm-1": 787, "symmetry": "B2g", "relative_intensity": null, "raman_active": true, "kinetic_energy": "O 84%, Ge 16%", "motion": "stretches Ge–O antisymmetrically"}]}, "ground_state": {"method": "r²SCAN+U", "program": "dft", "energy_above_hull_meV_per_atom": 4, "magnetic_order": "antiferromagnetic"}, "notes_on_the_results": {"notes": ["The second strongest line, at 684 cm⁻¹, is 81% as strong as the strongest, so a small error could make them change places.", "The Born charges, as means over directions and each element's atoms, are 2.06 for Mg, 2.40 for Mn, 3.00 for Ge and −1.87 for O. A line's dipole needn't follow from the mean Born charges, since their principal values run from 1.58 to 2.39 for Mg and from −2.44 to −1.50 for O."]}, "run_times": {"this_property": ["r²SCAN+U finite-difference Γ-point phonons with their ground state (28 atoms, 48 k-points, spin-polarised): 11 min on 16 vCPUs (Intel Xeon).", "r²SCAN+U single point with Berry-phase polarisation, 26 runs (28 atoms, 90 k-points, spin-polarised): 14 to 79 s each on 16 vCPUs, summing to 18 min.", "HSE06 single point (28 atoms, 18 k-points, spin-polarised): 2.6 min on 16 vCPUs (Intel Xeon).", "HSE06 DFPT permittivity and Born charges with their ground state (28 atoms, 18 k-points, further k-points of its own for the field's response, spin-polarised): 4.7 min on 32 vCPUs (AMD EPYC).", "Together these used 11 vCPU-hours."]}}